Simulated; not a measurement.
{"formula": "YVO3", "space_group": "Imma", "property": "magnetic ordering temperature, exchange couplings and magnons", "method": {"name": "r²SCAN+U (U = 1 eV on V) fit to collinear orders' energies, with a classical Monte Carlo", "program": "The DFT code and UppASD 6.0.2", "known_error": "On oxides and fluorides with a U it was mostly too low, and came within a quarter of the measured ordering temperature for 7 of 9 in our first test but only 1 of 11 in a second, where it gave 0.1 to 2 times the measured one, and it was far too high for a ferromagnetic iodide."}, "notes": ["The couplings are from the energies of collinear orders, with the relaxed crystal held. 17 runs were made, in cells of up to 20 atoms. The k-meshes have 36 to 72 points.", "The magnons are from linear spin-wave theory without anisotropy.", "The Curie–Weiss temperature is much rougher than an ordering temperature, and can have the wrong sign where couplings compete.", "A coupling's neighbours are the number of such pairs that an atom of its first site has, on average.", "With the same couplings, quantum spins S would have mean-field and Curie–Weiss temperatures (S + 1)/S times as large as these classical ones.", "With a U the couplings and magnons may still be too strong. Classical spins order too low, which can hide that in the temperature.", "The remaining notes are on the crystal's structure and ground state.", "In our tests on oxides, the gap in r²SCAN with a U missed measured ones by 0.5 eV on average, and was about as often too wide as too narrow.", "r²SCAN+U can choose the wrong magnetic order, or give one to a crystal that really has none."], "values": {"neel_temperature_K": 153, "mean_field_temperature_K": 217, "curie_weiss_temperature_K": 95, "model_keeps_the_order": true, "magnon_bandwidth_meV": 101, "fastest_magnon_speed_km_per_s": 10, "mean_spins_with_what_they_induce_μB": {"V": 2.0}, "chief_couplings": [{"pair": "V–V", "distance_Å": 3.79, "neighbours": 4, "spins": "parallel", "J_meV": 10.7}, {"pair": "V–V", "distance_Å": 3.95, "neighbours": 2, "spins": "opposed", "J_meV": -7.2}, {"pair": "V–V", "distance_Å": 5.39, "neighbours": 2, "spins": "parallel", "J_meV": -0.6}, {"pair": "V–V", "distance_Å": 5.47, "neighbours": 4, "spins": "opposed", "J_meV": -0.35}, {"pair": "V–V", "distance_Å": 7.59, "neighbours": 4, "spins": "parallel", "J_meV": -0.29}]}, "measured": ["Measured on YVO3 (perovskite, Pnma): Néel temperature 110 K.", "Measured on YVO3 (phase not stated): Néel temperature 116 K (onset of C-type order; changes to G-type below 77 K).", "Measured on YVO3 (Pnma): highest magnon energy 35 meV (roughly, at 5 K, by inelastic neutron scattering, on a powder)."], "structure": {"cell": {"a": 5.343, "b": 7.89, "c": 5.389}, "sites": [["Y", "4e", 0, 0.25, 0.4794], ["V", "4a", 0, 0, 0], ["O", "4e", 0, 0.25, 0.8857], ["O", "8g", 0.25, 0.0664, 0.25]], "relaxed_in": "r²SCAN+U (U = 1 eV on V)", "starting_structure": "a calculated one from the Alexandria database"}, "ground_state": {"method": "r²SCAN+U", "program": "dft", "energy_above_hull_meV_per_atom": 60, "magnetic_order": "antiferromagnetic"}, "notes_on_the_results": {"notes": ["They are fitted to E = −Σ J e·e over pairs of unit vectors, so a positive J favours parallel spins. There are 8 couplings, out to 7.6 Å, which take in those of longer bonds. Of the couplings, 3 are too small to tell from none, and taken as none. The fit has no separate term for one bond within that reach. The fit misses the energies by 0.32 meV per spin, where those energies span 57 meV per spin.", "All of one atom's couplings add up to: V +56.1 meV. In such a sum each counts as positive where it favours this order. In the model, parallel spins lie 16 meV per spin above this order, with the structure held.", "In the model this order is stable against every small turn, so no spiral, canting or other order lies lower.", "The remaining notes are on the crystal's structure and ground state.", "The crystal lies 60 meV per atom above another structure of this formula, a measured one (COD 1531189) in space group Pnma."]}, "run_times": {"this_property": ["r²SCAN+U single point, 15 runs (spin-polarised): from 10 s (10 atoms, 72 k-points) to 61 s (20 atoms, 50 k-points) on 4 vCPUs (AMD EPYC), summing to 7.5 min.", "r²SCAN+U single point, 2 runs (20 atoms, spin-polarised): 17 s (36 k-points) and 29 s (50 k-points) on 16 vCPUs (AMD EPYC).", "UppASD, classical Heisenberg Monte Carlo temperature scan with the model's ground state and spin waves (4 spins and 32 couplings per cell, supercells of some thousands of spins): 18 s on 16 vCPUs (Intel Xeon).", "Together these used 47 vCPU-minutes."]}}